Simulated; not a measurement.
{"material": "amorphous Sb₃₅Ag₇Se₅₈", "nominal_atomic_percent": {"Ag": 7.0, "Sb": 35.0, "Se": 58.0}, "how_its_cells_were_made": "The learned potential PET-MAD-S 1.6 cooled 6 melts of about 100 atoms (starting temperature 1000 to 1200 K) at 8.2 to 9.2 K/ps, under 1 GPa and with its pressure corrected to DFT's, to 45% of their starting temperature, and then to 300 K in a few ps. VASP, in r²SCAN+rVV10 without spin, then relaxed each glass's atoms and volume at 0 K. The melts were cooled under a load, which was chosen to bring six trial glasses near their measured densities. So fast a quench leaves more disorder than a real glass has, and the composition may really crystallise or unmix.", "cell": "Number 4 of 6. One cell's values scatter about the glass's.", "atoms_in_the_cell": {"Ag": 7, "Sb": 35, "Se": 58}, "structure": {"method": "A learned potential's quench, last relaxed in r²SCAN+rVV10 by our DFT code.", "cubic_cell_side_angstrom": 14.193, "positions_angstrom": {"Ag": [[3.84, 12.78, 11.99], [11.63, 1.43, 13.82], [2.31, 2.65, 2.41], [2.79, 12.78, 1.17], [0.71, 5.27, 2.0], [10.5, 7.74, 7.15], [7.48, 11.02, 8.9]], "Sb": [[4.31, 1.8, 9.38], [10.27, 8.09, 10.61], [8.31, 10.0, 2.99], [2.97, 8.17, 11.92], [0.28, 13.09, 6.23], [4.81, 5.38, 1.28], [11.37, 7.82, 1.32], [8.66, 4.31, 7.64], [9.36, 5.3, 13.71], [7.6, 14.07, 13.69], [6.93, 10.15, 13.07], [11.67, 3.55, 3.63], [2.57, 11.38, 4.46], [5.81, 2.96, 4.82], [10.94, 0.43, 5.71], [11.34, 3.95, 11.14], [9.03, 0.75, 10.1], [3.63, 11.96, 8.51], [3.19, 5.5, 5.73], [11.39, 11.19, 7.4], [6.18, 7.13, 9.89], [6.68, 13.89, 6.77], [9.36, 6.61, 4.06], [1.38, 0.74, 13.26], [6.05, 8.12, 5.35], [14.16, 4.09, 7.06], [6.62, 13.39, 2.88], [2.36, 8.87, 1.46], [10.58, 11.83, 12.45], [1.08, 4.3, 10.77], [13.25, 7.84, 12.03], [6.02, 2.7, 12.66], [13.55, 0.33, 2.61], [0.4, 8.37, 5.11], [0.23, 11.39, 12.14]], "Se": [[7.7, 7.64, 2.15], [9.5, 4.47, 2.5], [8.12, 2.36, 5.93], [7.2, 1.57, 1.82], [4.17, 10.34, 2.66], [8.36, 9.33, 5.56], [5.61, 11.44, 6.87], [10.52, 1.21, 3.26], [13.39, 13.68, 0.06], [9.1, 8.62, 12.91], [2.41, 9.59, 6.35], [0.77, 9.49, 10.44], [5.36, 12.82, 14.08], [13.97, 2.65, 12.42], [11.76, 12.26, 4.96], [2.62, 4.27, 0.44], [10.44, 2.52, 8.73], [2.55, 14.0, 7.36], [12.02, 5.48, 13.43], [5.29, 13.53, 9.94], [1.42, 13.5, 11.03], [2.41, 11.0, 13.53], [10.72, 5.25, 6.42], [9.06, 13.14, 8.22], [4.97, 7.86, 7.7], [1.94, 0.17, 2.96], [2.49, 6.85, 3.2], [8.07, 12.03, 11.6], [12.96, 9.42, 14.18], [6.19, 5.21, 13.19], [1.09, 6.67, 13.1], [13.18, 12.81, 8.42], [6.53, 3.05, 10.04], [9.47, 2.72, 13.25], [12.91, 6.6, 3.04], [11.51, 10.55, 10.44], [13.09, 5.48, 9.7], [8.3, 13.1, 4.87], [3.48, 2.49, 11.83], [11.23, 14.15, 11.39], [3.73, 6.22, 10.44], [4.5, 7.87, 0.14], [13.27, 2.89, 1.65], [4.91, 0.5, 4.74], [5.61, 9.59, 10.83], [8.57, 8.59, 8.77], [8.9, 12.7, 1.22], [1.15, 2.56, 8.79], [12.79, 8.99, 7.09], [13.54, 1.3, 5.61], [0.42, 10.41, 3.3], [10.92, 9.85, 2.93], [1.41, 6.31, 7.43], [4.97, 2.37, 1.34], [4.77, 3.85, 7.09], [9.14, 5.41, 10.95], [1.64, 3.59, 4.95], [7.2, 5.77, 5.32]]}}, "density": {"method": "The volume that VASP's r²SCAN+rVV10 gave after the learned potential's quench.", "known_error": "It was about 4% under the measured density in 32 chalcogenide glasses and films.", "g_per_cm3": 5.57}, "thermal_conductivity": {"method": "Calculated by the harmonic theory of Allen and Feldman, in r²SCAN+rVV10 without spin, by our plane-wave PAW DFT code. That relaxed the cell's atoms again at its volume, to 0.003 eV/Å, and found its force constants by perturbation theory, at 420 eV and Γ. They were interpolated to 4×4×4 wavevectors. The long-ranged forces of the Born charges are left out in this cell, where the filled and empty levels at that k-point, which may be a defect's, lie within 0.5 eV, and the levels there are smeared by 0.05 eV. A mode's diffusivity sums its couplings to the others by the heat flux, and we gave that sum's delta function a Gaussian's standard deviation of 0.33 meV, which is four spacings of the lower half of the modes. The modes have Bose–Einstein statistics, and the structure is frozen at every temperature. Anharmonicity, the long free paths of sound waves, any electrons' heat and a film's interfaces are left out.", "known_error": "It usually reads low, and it failed its check on changes. For about 35 chalcogenide glasses and films at room temperature, it gave a median of about 0.75 of the measured value, and 0.6 to 1.15 for eight in ten. Most bulk selenides read about 0.7, as did Ge₂Sb₂Te₅, the best-measured film, while one laboratory's films and two Te-rich glasses mostly read high. It followed the changes among bulk Ge–Ga–Se glasses, but among like tellurides it did worse than assuming none. Other temperatures are unchecked, and many such glasses soften or crystallise below 600 K.", "cautions": ["Some of these results are doubtful; see the notes after them."], "at_300_k_w_per_m_k": 0.2, "along_x_y_and_z_at_300_k_w_per_m_k": [0.193, 0.207, 0.2], "by_temperature_w_per_m_k": {"100 K": 0.178, "150 K": 0.191, "200 K": 0.196, "250 K": 0.198, "300 K": 0.2, "400 K": 0.201, "500 K": 0.202, "600 K": 0.202}, "notes_on_the_results": {"cautions": ["In this cell, some interpolated modes away from Γ are imaginary, and are left out."]}}, "run_times": ["r²SCAN+rVV10 relaxation, perturbation theory and Allen–Feldman sums in our DFT code (100 atoms): 3,499 s on 16 vCPUs (AMD EPYC)."]}